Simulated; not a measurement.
{"material": "amorphous Hf₄₄Y₃₁Al₂₅ oxide", "nominal_atomic_percent": {"Al": 9.19, "Hf": 16.18, "O": 63.24, "Y": 11.4}, "how_its_cells_were_made": "The learned potential PET-MAD-S 1.6 cooled 6 melts of about 99 atoms (starting temperature 4300 to 4500 K) at 95 to 300 K/ps, with its pressure corrected to DFT's, to 45% of their starting temperature, and then to 300 K in a few ps. VASP, in r²SCAN+rVV10 without spin, then relaxed each glass's atoms and volume at 0 K. Springs kept the hot anions from pairing. So fast a quench leaves more disorder than a real glass has, and the composition may really crystallise or unmix.", "cells": 6, "density": {"method": "The volume that VASP's r²SCAN+rVV10 gave after the learned potential's quench.", "known_error": "It was 4% from the measured density (root mean square) in 45 oxide glasses and dense films.", "g_per_cm3": 6.8}, "thermal_conductivity": {"method": "Calculated by the harmonic theory of Allen and Feldman, in r²SCAN+rVV10 without spin, by our plane-wave PAW DFT code. That relaxed each cell's atoms again at its volume, to 0.003 eV/Å, and found its force constants by perturbation theory, at 500 eV and Γ. They were interpolated to 4×4×4 wavevectors, with the long-ranged forces of the Born charges. A mode's diffusivity sums its couplings to the others by the heat flux, and we gave that sum's delta function a Gaussian's standard deviation of 1.1 to 1.2 meV, which is four spacings of the lower half of the modes. The modes have Bose–Einstein statistics, and the structure is frozen at every temperature. Anharmonicity, the long free paths of sound waves, any electrons' heat and a film's interfaces are left out.", "known_error": "It usually reads low, and it failed its check on films. For about 55 bulk oxide glasses at room temperature, it gave a median 0.8 of the measured value, and 0.65 to 1.1 for eight in ten. About a quarter of those were measured as diffusivities, which we multiplied by our own heat capacities. For 19 oxide and nitride films the median was 0.8 too, but that range was 0.5 to 1.6, and it predicted the changes between one laboratory's films no better than assuming none. In–Zn and In–Ga–Zn oxides read 0.45 to 0.75, and no oxide of Hf or Zr could be checked. Other temperatures are nearly unchecked, and the cold values can be much lower still, as Si₃N₄'s was at 100 K.", "numerical_tests": "In tests on three to fourteen oxide cells each, other k-points, a higher cutoff or HSE06 moved the value at 300 K by under 2%. Twice the atoms moved Al₂O₃'s by 2%, and SiO₂'s by −1 ± 8%. VASP's force constants, with our own sum, agreed within 3% in two cells.", "cautions": ["Some of these results are doubtful; see the notes after them."], "at_300_k_w_per_m_k": 0.842, "its_standard_error_over_the_cells": 0.008, "by_cell_at_300_k_w_per_m_k": {"1": 0.828, "2": 0.832, "3": 0.836, "4": 0.878, "5": 0.847, "6": 0.833}, "thermal_diffusivity_at_300_k_mm2_per_s": 0.344, "by_temperature_w_per_m_k": {"100 K": 0.403, "150 K": 0.566, "200 K": 0.689, "250 K": 0.778, "300 K": 0.842, "400 K": 0.922, "500 K": 0.967, "600 K": 0.993}, "notes_on_the_results": {"cautions": ["In cell 2, some interpolated modes away from Γ are imaginary, and are left out."]}}, "minimum_thermal_conductivity": {"method": "Cahill and Pohl's formula, for comparison, with the speeds of sound from Voigt's averages of VASP's r²SCAN+rVV10 elastic constants. For those a learned potential proposed how the ions follow a strain.", "known_error": "For about 75 oxides and nitrides, the value at 300 K was a median 1.0 times the measured one, and 0.7 to 1.6 for eight in ten. Such cells' Young's moduli average about a fifth under the measured ones, so the speeds are probably a tenth low.", "longitudinal_and_transverse_speeds_km_per_s": [5.29, 2.74], "at_300_k_w_per_m_k": 0.98, "at_high_temperature_w_per_m_k": 1.1}, "thermodynamics": {"method": "Our harmonic sums over the same r²SCAN+rVV10 modes of our DFT code, at constant volume.", "known_error": "They weren't checked against measurements. They leave out anharmonicity, expansion, the glass transition and the configurational entropy.", "heat_capacity_j_per_g_k": {"100 K": 0.145, "150 K": 0.22, "200 K": 0.281, "250 K": 0.327, "300 K": 0.36, "400 K": 0.404, "500 K": 0.429, "600 K": 0.444}, "vibrational_entropy_at_300_k_j_per_k_and_mole_of_atoms": 19.2, "zero_point_energy_mev_per_atom": 70.3}, "vibrations": {"method": "Our sums over the same harmonic r²SCAN+rVV10 modes and Allen–Feldman diffusivities of our DFT code, with the cells pooled. A participation ratio is 1 where all atoms share a mode's energy equally.", "known_error": "They weren't checked against measurements. In four cells of various glasses, VASP's wavenumbers agreed within about 5 cm⁻¹ (root mean square). So small a cell describes the lowest band poorly, and overstates a localised mode's participation ratio.", "columns": ["per cent of the modes", "their mean diffusivity in mm²/s", "per cent of the conductivity at 300 K", "their mean participation ratio at Γ", "per cent of the infrared intensity at Γ, by the Born charges of every cell"], "by_wavenumber_per_cm": {"0 to 50": [1.5, 0.948, 5.4, 0.16, 0.1], "50 to 100": [6.9, 0.511, 13.7, 0.22, 0.9], "100 to 150": [9.4, 0.391, 14.0, 0.25, 1.7], "150 to 200": [8.7, 0.36, 11.5, 0.33, 3.2], "200 to 250": [8.1, 0.309, 8.9, 0.39, 5.8], "250 to 300": [7.4, 0.293, 7.4, 0.4, 10.0], "300 to 350": [7.3, 0.302, 7.1, 0.38, 11.7], "350 to 400": [7.1, 0.312, 6.6, 0.37, 12.8], "400 to 450": [7.1, 0.312, 6.2, 0.36, 11.3], "450 to 500": [7.0, 0.307, 5.5, 0.32, 10.0], "500 to 550": [6.0, 0.291, 4.2, 0.31, 7.8], "550 to 600": [5.4, 0.28, 3.2, 0.31, 6.2], "600 to 650": [4.3, 0.286, 2.4, 0.28, 4.8], "650 to 700": [3.8, 0.254, 1.7, 0.24, 3.7], "700 to 750": [3.4, 0.221, 1.2, 0.2, 3.2], "750 to 800": [3.1, 0.157, 0.7, 0.15, 2.8], "800 to 850": [2.0, 0.14, 0.3, 0.1, 2.2], "850 to 900": [1.0, 0.078, 0.1, 0.05, 1.4], "900 to 950": [0.3, 0.041, 0.0, 0.03, 0.5], "950 to 1000": [0.1, 0.032, 0.0, null, 0.0]}}, "dielectric_response": {"method": "Perturbation theory in r²SCAN+rVV10 by our DFT code, on a shifted 2×2×2 mesh, with the ions' part from the harmonic modes at Γ. One soft mode can dominate that part in a cell, so these are medians over every cell.", "known_error": "These weren't themselves checked against measurements. In 356 oxide cells both constants were a median 2% above those of a method in VASP, whose static constant erred by about 25% against measured oxides. That one was 1.6 to 1.8 times too high for five of nine films with much La or Zr, and only 0.4 to 0.6 of the four highest measured constants, those of Nb₂O₅, SrTa₂O₆, LaLuO₃ and a bismuth borate.", "electronic_dielectric_constant": 3.85, "static_dielectric_constant": 16.5, "mean_born_charges_e": {"Al": 2.89, "Hf": 4.71, "O": -2.31, "Y": 3.82}}, "notes_on_the_results": {"remarks": ["1 of the 6 melts showed Bragg peaks at first, and ended amorphous only when cooled again, faster."]}, "run_times": ["r²SCAN+rVV10 relaxation, perturbation theory with a field and Allen–Feldman sums in our DFT code, 6 runs (98 to 103 atoms): 554 to 680 s each on 16 vCPUs (AMD EPYC)."]}